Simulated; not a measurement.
{"step": "Ru(Cp)* → Ru(cyclo[CCHCHCHCH])* + H*", "abbreviations": {"Cp": "cyclopentadienyl, C5H5"}, "face": "RuAl(110)", "about": "Part of a network of reactions for the thermal atomic layer deposition of RuAl on itself. The slab was cut from the crystal at rev-vdW-DF2's lattice (a = 2.993 Å), and is 6.3 Å thick, with its lowest 50% of atoms held and Al and Ru outermost. In rev-vdW-DF2 its surface energy is 42% above that of the lowest face that was tried, (100), at chemical potentials midway between those of the film's equilibria with its two neighbouring solids. In rev-vdW-DF2's tests of this slab with Cl, CO and an adatom, a finer k-mesh than the energies' moved an energy of adsorption by up to 0.007 eV (0.4%), a wider cell (where the site was the same) by 0.01 eV (0.6%), and more held layers by 0.05 eV (2.7%), where the percentages are of those energies' mean size. The clean slab has no moment in rev-vdW-DF2, but r²SCAN+rVV10 has a magnetic state that is 1 meV an atom lower, which isn't used.", "method": "Plane-wave PAW DFT in our DFT code. rev-vdW-DF2 made the structures and vibrations, from starts that learned potentials proposed, and r²SCAN+rVV10, optB88-vdW and RPBE are single points on those structures. optB88-vdW is close kin to rev-vdW-DF2, so their agreement shows little, and RPBE has no dispersion, so it binds large fragments too weakly. A star marks what is adsorbed. Each fragment is alone in its cell on a clean face, where a film that grows is crowded and rough. Energies are electronic, with no zero-point energy unless they say so. The slab is Al32Ru32, with its lowest 32 atoms held, in a cell of 1.01 nm² by 25 Å, with a dipole correction. Its k-mesh is 2×2 shifted for structures and 3×3 for energies, which are extrapolated from a Gaussian smearing of 0.2 eV. Each energy had a search for lower electronic states. rev-vdW-DF2's also tested for a magnet, and the other methods have spin only where it found one. Wavenumbers are with the slab held still, so by the reduced mass the stretch of a bond to one of its atoms is too low, by up to about half where that atom is much the lighter. Reactants and products are each at their lowest found, and apart, from runs that aren't among those timed here. Atoms count as bonded within 1.22 times the sum of their covalent radii plus 0.1 Å, and hollows of different stacking aren't told apart.", "search": "The learned potential PET-MAD began 18 scans and 40 guesses with the bonds half made, and refined the lowest, which it also tried at 24 other places. Another learned potential climbed from 32 copies of the lowest tops. DFT tried 2 of the lowest paths, and a lower one may exist. Moves between sites and conformers are taken to be faster than the step. One calculator jumped between all these structures, which is the likely cause of any warning on its trajectory's energy.", "known_errors": ["Against 15 barriers of small molecules on Ru, Rh, Ir and NiAl, derived from measurements (three are those of functionals that match molecular beams, one of them RPBE), the mean absolute error was 0.41 eV (46% of the mean size) in rev-vdW-DF2, 0.50 (55%) in r²SCAN+rVV10, 0.35 (39%) in optB88-vdW and 0.16 (18%) in RPBE. On average rev-vdW-DF2 put the 7 from the gas 0.56 eV (77%) too low, the 5 splittings on the surface 0.29 eV (31%) too low and the 3 recombinations 0.28 eV (22%) too high. In rev-vdW-DF2, 29 differences between them of over 0.2 eV (0.87 on average) were 58% off, and 86% had the right sign. So rev-vdW-DF2 missed our pass mark (0.2 eV and 25%, with differences under 50% off and 85% right in sign). RPBE met it. Trends between faces are barely tested. No measured case had a halogen, a precursor or a large ligand, or was on Mo or a silicide.", "In all 26 whole reactions that were checked against tabulated enthalpies (of metal halides, carbonyls and RuO₄), all four methods put the way from the gaseous precursor to the film too far uphill, by a mean 1.6 to 1.9 eV a molecule (47% to 57% of the mean size). Their spread doesn't show this error, and how it's shared among the steps is unknown.", "A random 162 steps were searched again on PET-MAD alone, about three times as hard and from another seed. In rev-vdW-DF2 its top was over 0.1 eV lower (about 14% of a typical barrier) in 24, and that much higher in 11. Only 10 of the lower ones were converged saddles that lead to the products, and those were at most 0.5 eV lower.", "As a test of the program alone, VASP made r²SCAN+rVV10 single points on the same structures for 1099 steps of smaller fragments without spin. Its barriers differed from our DFT code's by a mean 0.004 eV (0.6% of their mean size), and by at most 0.03."], "outcome": "The top is a saddle that was converged on DFT's forces, with a negative curvature along its mode. DFT relaxations from its two sides gave the structures before and after it. Those could stop at 0.05 eV/Å, so either may be a shelf and no true minimum.", "top_above_the_reactants_eV": {"rev-vdW-DF2": 1.02, "r²SCAN+rVV10": 0.97, "optB88-vdW": 1.14, "RPBE": 1.21, "range": "0.24 eV, 22% of their mean size (0.17 eV without RPBE)"}, "reaction_energy_eV": {"rev-vdW-DF2": -0.08, "r²SCAN+rVV10": -0.17, "optB88-vdW": 0.07, "RPBE": 0.44, "range": "0.61 eV, 321% of their mean size (0.24 eV without RPBE)", "signs": "differ"}, "rates": {"about": "By transition-state theory, at kT/h over the highest in free energy of the top and the two sides, with no tunnelling, diffusion or count of equivalent paths. Where two fragments meet, a constant is per site, and is to be multiplied by both coverages. The adsorbate's atoms vibrate harmonically on a rigid slab, with imaginary modes and those under 50 cm⁻¹ raised to that, which understates the entropy of what is loosely bound.", "°C": [200, 300, 400], "forward": {"rev-vdW-DF2_zero_point_change_to_the_top_eV": -0.18, "rev-vdW-DF2_prefactor_over_the_top_at_300_°C_per_s": "1.3e+12", "log10_rate_constant_per_s": {"rev-vdW-DF2": [3.1, 4.7, 5.9], "r²SCAN+rVV10": [3.6, 5.1, 6.2], "optB88-vdW": [1.8, 3.6, 4.9], "RPBE": [1.0, 3.0, 4.4], "range": [2.6, 2.1, 1.8], "range_without_RPBE": [1.8, 1.5, 1.3]}}, "backward": {"rev-vdW-DF2_zero_point_change_to_the_top_eV": 0.0, "rev-vdW-DF2_prefactor_over_the_top_at_300_°C_per_s": "3.6e+13", "log10_rate_constant_per_s": {"rev-vdW-DF2": [1.7, 3.8, 5.3], "r²SCAN+rVV10": [1.3, 3.5, 5.1], "optB88-vdW": [2.0, 4.1, 5.6], "RPBE": [5.2, 6.7, 7.8], "range": [3.9, 3.2, 2.7], "range_without_RPBE": [0.7, 0.6, 0.5]}}}, "in_rev-vdW-DF2": {"apart": {"Ru(Cp)*": "Ru to 2 Al and 2 Ru", "Ru(cyclo[CCHCHCHCH])*": "Ru to 1 Al and 2 Ru; C to 1 Al; C to 1 Ru (×4)", "H*": "H to 2 Ru"}, "along_the_path": {"before": {"eV_against_the_top_on_the_structures_mesh": -0.54, "parting_C8–H9_Å": 1.09, "bonded": "Ru to 2 Al and 2 Ru"}, "top": {"eV_against_the_top_on_the_structures_mesh": 0.0, "parting_C8–H9_Å": 1.63, "bonded": "Ru to 2 Al and 2 Ru; C to 1 Ru; H to 1 Ru"}, "after": {"eV_against_the_top_on_the_structures_mesh": -0.12, "parting_C8–H9_Å": 2.19, "bonded": "Ru to 2 Al and 2 Ru; C to 1 Ru; H to 1 Al and 1 Ru"}}, "at_the_top": {"bonds_to_the_slab_Å": {"Ru1–Ru(s)": [2.4, 2.93], "Ru1–Al(s)": [2.52, 2.52], "C8–Ru(s)": [2.07], "H9–Ru(s)": [1.68]}, "own_bonds_Å": {"Ru1–C2": 2.26, "Ru1–C4": 2.26, "C2–C4": 1.43, "Ru1–C6": 2.21, "C4–C6": 1.43, "Ru1–C8": 2.12, "C6–C8": 1.45, "Ru1–C10": 2.21, "C2–C10": 1.43, "C8–C10": 1.45}, "bader_charge_e": -0.73, "bader_charges_e": {"Ru1": -0.3, "C2": -0.1, "C4": -0.1, "C6": -0.09, "C8": -0.22, "C10": -0.09}, "work_function_eV": {"clean": 4.91, "with_it": 4.13}, "d_band_centre_of_the_bonded_atoms_when_clean_eV": -0.83, "largest_move_of_a_slab_atom_Å": 0.23, "wavenumbers_cm-1": "786i 65 117 137 155 159 190 246 334 366 422 551 622 784 795 808 819 851 872 982 1007 1037 1093 1155 1265 1306 1369 1377 1764 3104 3104 3135 3147", "structure_Å": "Ru1 0.00 0.00 1.79; C2 -0.04 0.90 3.87; H3 0.84 1.05 4.48; C4 -0.87 -0.26 3.87; H5 -0.72 -1.15 4.48; C6 -1.91 -0.07 2.90; H7 -2.71 -0.77 2.67; C8 -1.70 1.20 2.24; H9 -2.85 2.07 1.49; C10 -0.56 1.82 2.90; H11 -0.17 2.81 2.68; Al(s) -1.33 -1.12 -0.03; Al(s) 0.62 1.63 -0.03; Ru(s) -2.01 1.42 0.20; Ru(s) 1.32 -0.93 0.02"}}, "doubts": ["Some of these results are doubtful; see the notes after them."], "notes_on_the_results": {"doubts": ["Ru(cyclo[CCHCHCHCH])* has a ring that lies on the slab, and holds its Ru by only one carbon, so it's well on the way to splitting."]}, "run_times": ["a search for a fragment's poses with the learned potential PET-MAD (75 atoms): 329 s on 16 vCPUs (AMD EPYC).", "a search for a step's saddles with the learned potential PET-MAD (75 atoms): 327 s on 16 vCPUs (AMD EPYC).", "rev-vdW-DF2 search for a saddle and its ends in our DFT code, with the learned potential PET-MAD choosing the steps (75 atoms): 326 s on 16 vCPUs (AMD EPYC).", "rev-vdW-DF2 relaxation of a slab in our DFT code (64 atoms): 22 s on 16 vCPUs (AMD EPYC).", "rev-vdW-DF2 single point on a slab in our DFT code, with a search for lower electronic states, 3 runs (64 to 75 atoms): 15 to 615 s each on 16 vCPUs (AMD EPYC, Intel Xeon).", "r²SCAN+rVV10 single point on a slab in our DFT code, with a search for lower electronic states, 2 runs (64 to 75 atoms): 130 to 202 s each on 16 vCPUs (AMD EPYC, Intel Xeon).", "optB88-vdW single point on a slab in our DFT code, with a search for lower electronic states, 2 runs (64 to 75 atoms): 29 to 99 s each on 16 vCPUs (AMD EPYC, Intel Xeon).", "RPBE single point on a slab in our DFT code, with a search for lower electronic states, 2 runs (64 to 75 atoms): 24 to 29 s each on 16 vCPUs (AMD EPYC).", "searches for saddles and their ends with a learned potential, and not DFT (75 atoms): 16 s on one shared H100.", "rev-vdW-DF2 force constants of an adsorbate by finite differences in our DFT code, 2 runs (75 atoms): 333 to 1,343 s each on 16 vCPUs (AMD EPYC, Intel Xeon)."]}